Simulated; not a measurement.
{"step": "O2* → 2 O*", "covered_by": "Cl*, 6 in the cell, or 5.6 a nm²", "face": "Rh(211)", "about": "Part of a network of reactions for the thermal atomic layer deposition of Rh on itself. The slab was cut from the crystal at rev-vdW-DF2's lattice (a = 3.811 Å), and is 8.4 Å thick, with its lowest 50% of atoms held. It has (111) terraces three atoms wide, between (100) steps. In rev-vdW-DF2's tests of this slab with Cl, CO and an adatom, a finer k-mesh than the energies' moved an energy of adsorption by up to 0.02 eV (1.3%), a wider cell (where the site was the same) by 0.006 eV (0.4%), and more held layers by 0.03 eV (1.7%), where the percentages are of those energies' mean size. The clean slab has no moment in rev-vdW-DF2, but r²SCAN+rVV10 has a magnetic state that is 2 meV an atom lower, which isn't used.", "method": "Plane-wave PAW DFT in our DFT code. rev-vdW-DF2 made the structures and vibrations, from starts that learned potentials proposed, and r²SCAN+rVV10, optB88-vdW and RPBE are single points on those structures. optB88-vdW is close kin to rev-vdW-DF2, so their agreement shows little. RPBE has no dispersion, so it binds large fragments too weakly, to the slab and to each other. A star marks what is adsorbed. Energies are electronic, with no zero-point energy unless they say so. PET-MAD ran with D3 dispersion. The slab is Rh72, with its lowest 36 atoms held, in a cell of 1.07 nm² by 22.5 Å, with a dipole correction. Its k-mesh is 2×2 shifted for structures and 3×3 for energies, which are extrapolated from a Gaussian smearing of 0.2 eV. Each energy had a search for lower electronic states. rev-vdW-DF2's also tested for a magnet, and the other methods have spin only where it found one. In a bond or a structure the slab's atoms are marked (s) and the layer's (l), and z is from the slab's highest atom under the layer alone. Atoms count as bonded within 1.22 times the sum of their covalent radii plus 0.1 Å, and hollows of different stacking aren't told apart. Wavenumbers are with the slab held still, so by the reduced mass the stretch of a bond to one of its atoms is too low, by up to about half where that atom is much the lighter. The layer is held still too, so the stretch of a heavy atom's bond to one of its light atoms can be several times too low. The layer's copies are spectators, and whatever the equation names is added to them. Every structure has that same count, which stay whole on the slab but are arranged anew, and its energy is taken against the layer alone, as its own search arranged it, which needn't be the lowest way. What is added can squeeze the spectators into the rest of a small cell, which can cost more than on a wide face at this coverage. Only a metal atom that is added, bare or in a complex, may bond to spectators, and not if one of its ligands is their like. Any other bond to one counts as another species, and so as another step. Whether such a layer would form, or last at a process's temperature, isn't tested here. Each reactant and product is at its lowest found, in a cell of its own with the whole layer. But O2* was sought by landing the free molecule, so a lower form may lie behind a barrier. A path may pass through such a form, and the values still count from the given one.", "the_layer_alone_in_rev-vdW-DF2": {"copies_by_their_bonds": {"Cl to 3 Rh": 3, "Cl to 2 Rh": 3}}, "search": "The learned potential PET-MAD began 18 scans and 40 guesses with the bonds half made, tried tops in 64 further arrangements of the spectators, and refined the lowest. DFT tried 3 of its lowest paths, and a lower one may exist. Moves between sites, of the spectators too, are taken to be faster than the step.", "known_errors": ["Against 15 barriers of small molecules on Ru, Rh, Ir and NiAl, derived from measurements (three are those of functionals that match molecular beams, one of them RPBE), the mean absolute error was 0.41 eV (46% of the mean size) in rev-vdW-DF2, 0.50 (55%) in r²SCAN+rVV10, 0.35 (39%) in optB88-vdW and 0.16 (18%) in RPBE. On average rev-vdW-DF2 put the 7 from the gas 0.56 eV (77%) too low, the 5 splittings on the surface 0.29 eV (31%) too low and the 3 recombinations 0.28 eV (22%) too high. In rev-vdW-DF2, 29 differences between them of over 0.2 eV (0.87 on average) were 58% off, and 86% had the right sign. So rev-vdW-DF2 missed our pass mark (0.2 eV and 25%, with differences under 50% off and 85% right in sign). RPBE met it. Trends between faces are barely tested. No measured case had a halogen, a precursor or a large ligand, or was on Mo or a silicide.", "That check is of clean faces. Among spectators only two values were checked, water's binding among O on Ru and CO's barrier to burning among O on Rh (with 0.44 of a layer, against the measured 0.5), and the mean absolute error was 0.18 eV (20% of the mean size) in rev-vdW-DF2, 0.33 (37%) in r²SCAN+rVV10, 0.18 (21%) in optB88-vdW and 0.27 (30%) in RPBE. These are too few for a pass.", "A lower arrangement may exist. A fragment that is no step's reactant has seldom had such a start.", "Of 161 random states and tops on covered faces, a search twice as long from another seed found one lower by over 0.1 eV for 29 (18%), by 1.12 eV at most, and only a higher one for 25. It found one for 1 of the 2 that had none.", "In 14 random cases with no spin in the narrower cells, VASP's r²SCAN+rVV10 gave the saddles' heights over their two ends within 0.008 eV of this program's on average (1.0% of their mean size), and 0.04 eV at worst."], "outcome": "The top is a saddle that was converged on DFT's forces, with a negative curvature along its mode. DFT relaxations from its two sides gave the structures before and after it. Those could stop at 0.05 eV/Å, so either may be a shelf and no true minimum. The saddle's mode hardly changes the reacting O–O distance, so it's mainly another motion, such as a turn, a slide or an approach to the slab.", "top_above_the_reactants_eV": {"covered": {"rev-vdW-DF2": 0.12, "r²SCAN+rVV10": 0.1, "optB88-vdW": 0.16, "RPBE": 0.26, "range": "0.16 eV, 100% of their mean size (0.06 eV without RPBE)"}, "clean": {"rev-vdW-DF2": 0.23, "r²SCAN+rVV10": 0.33, "optB88-vdW": 0.2, "RPBE": 0.22}}, "top_above_the_free_molecule_eV": {"covered": {"rev-vdW-DF2": -0.96, "r²SCAN+rVV10": -1.01, "optB88-vdW": -0.92, "RPBE": 0.16, "range": "1.17 eV, 153% of their mean size (0.09 eV without RPBE)", "signs": "differ, but only by RPBE's"}, "clean": {"rev-vdW-DF2": -1.99, "r²SCAN+rVV10": -1.82, "optB88-vdW": -2.04, "RPBE": -1.42}}, "top_above_the_products_eV": {"covered": {"rev-vdW-DF2": 1.93, "r²SCAN+rVV10": 2.09, "optB88-vdW": 1.93, "RPBE": 1.71, "range": "0.38 eV, 20% of their mean size (0.16 eV without RPBE)"}, "clean": {"rev-vdW-DF2": 2.68, "r²SCAN+rVV10": 2.93, "optB88-vdW": 2.66, "RPBE": 2.56}}, "reaction_energy_eV": {"covered": {"rev-vdW-DF2": -1.81, "r²SCAN+rVV10": -1.99, "optB88-vdW": -1.77, "RPBE": -1.45, "range": "0.54 eV, 31% of their mean size (0.22 eV without RPBE)", "signs": "agree"}, "clean": {"rev-vdW-DF2": -2.45, "r²SCAN+rVV10": -2.6, "optB88-vdW": -2.46, "RPBE": -2.34}}, "rise_of_the_top_from_the_clean_face_eV": {"rev-vdW-DF2": 1.02, "r²SCAN+rVV10": 0.81, "optB88-vdW": 1.12, "RPBE": 1.58, "range": "0.77 eV, 68% of their mean size (0.31 eV without RPBE)", "signs": "agree"}, "rates": {"about": "By transition-state theory, at kT/h over the highest in free energy of the top and the two sides, with no tunnelling, diffusion or count of equivalent paths. Where two fragments meet, a constant is per site, and is to be multiplied by both coverages. The adsorbate's atoms vibrate harmonically on a rigid slab, with imaginary modes and those under 50 cm⁻¹ raised to that, which understates the entropy of what is loosely bound. They leave out the layer's own vibrations and the entropy of its arrangements.", "°C": [200, 300, 400], "forward": {"rev-vdW-DF2_zero_point_change_to_the_top_eV": -0.01, "rev-vdW-DF2_prefactor_over_the_top_at_300_°C_per_s": "5.1e+12", "log10_rate_constant_per_s": {"rev-vdW-DF2": [11.5, 11.8, 11.9], "r²SCAN+rVV10": [11.8, 11.9, 12.1], "optB88-vdW": [11.1, 11.4, 11.6], "RPBE": [10.0, 10.5, 10.9], "range": [1.8, 1.4, 1.2], "range_without_RPBE": [0.7, 0.5, 0.5]}}, "backward": {"rev-vdW-DF2_zero_point_change_to_the_top_eV": -0.01, "rev-vdW-DF2_prefactor_over_the_top_at_300_°C_per_s": "8.4e+12", "log10_rate_constant_per_s": {"rev-vdW-DF2": [-7.6, -4.0, -1.5], "r²SCAN+rVV10": [-9.2, -5.3, -2.6], "optB88-vdW": [-7.6, -4.0, -1.5], "RPBE": [-5.2, -2.0, 0.2], "range": [4.0, 3.3, 2.8], "range_without_RPBE": [1.6, 1.3, 1.1]}}, "from_the_gas": {"about": "Of an ideal gas that is trapped at every collision, and then either leaves or takes this step, on 15 sites a nm². It assumes a free way to where the path begins, which may be a ready hole in the layer, so the real chance may be orders of magnitude lower.", "collisions_per_site_and_s_at_10_Pa": [14000.0, 13000.0, 12000.0], "log10_chance_per_collision_if_the_way_in_is_free": {"rev-vdW-DF2": [0.0, 0.0, 0.0], "r²SCAN+rVV10": [0.0, 0.0, 0.0], "optB88-vdW": [0.0, 0.0, 0.0], "RPBE": [-6.2, -5.8, -5.5], "range": [6.2, 5.8, 5.5], "range_without_RPBE": [0.0, 0.0, 0.0]}}}, "in_rev-vdW-DF2": {"apart": {"O2*": "O to 1 Rh; O to 2 Rh", "O*": "O to 3 Rh"}, "along_the_path": {"before": {"eV_against_the_top_on_the_structures_mesh": -0.16, "parting_O1–O2_Å": 1.36, "bonded": "O to 1 Rh (×2)"}, "top": {"eV_against_the_top_on_the_structures_mesh": 0.0, "parting_O1–O2_Å": 1.38, "bonded": "O to 1 Rh (×2)"}, "after": {"eV_against_the_top_on_the_structures_mesh": -1.33, "parting_O1–O2_Å": 2.73, "bonded": "O to 2 Rh (×2)"}}, "at_the_top": {"bonds_to_the_slab_Å": {"O1–Rh(s)": [1.98], "O2–Rh(s)": [2.0]}, "own_bonds_Å": {"O1–O2": 1.38}, "bader_charge_e": -0.66, "bader_charges_e": {"O1": -0.32, "O2": -0.34}, "work_function_eV": {"the_layer_alone": 5.68, "with_it": 5.63}, "wavenumbers_cm-1": "74i 176 261 407 497 808", "to_the_nearest_spectators_Å": ["O1–Cl(l) 3.09", "O1–Cl(l) 3.41", "O2–Cl(l) 3.56"], "structure_Å": "O1 0.00 0.00 1.16; O2 1.13 -0.75 0.94; Rh(s) -1.47 -0.63 0.00; Rh(s) 0.53 -2.39 -0.04; Cl(l) 1.39 2.75 1.23; Cl(l) -2.23 2.57 0.97; Cl(l) 0.70 -4.23 1.57"}}, "doubts": ["The barrier to getting through the layer from the gas has no estimate here, and may be what limits this step.", "Some of these results are doubtful; see the notes after them."], "notes_on_the_results": {"doubts": ["In rev-vdW-DF2 4 of 5 starts of O2* didn't stay as they were. The lowest of those became 2 O*, 1.46 eV below the given state, which may be short-lived.", "In rev-vdW-DF2 1 of 4 starts of O2* on the clean face didn't stay as they were. The lowest of those became 2 O*, 1.84 eV below the given state, which may be short-lived.", "On PET-MAD 7 of 40 starts of O2* on the clean face broke up, so it may split as it lands. Its state is only the lowest that stayed whole."]}, "run_times": ["a search for a fragment's layers with the learned potential PET-MAD (90 atoms): 3,252 s on 16 vCPUs (AMD EPYC).", "anneals by molecular dynamics, and relaxations with a learned potential, and not DFT (78 atoms): 102 s on one shared H100.", "relaxations with a learned potential, and not DFT (78 atoms): 1 s on one shared H100.", "rev-vdW-DF2 relaxation of a slab in our DFT code, 4 runs (78 atoms): 85 to 139 s each on 16 vCPUs (AMD EPYC).", "rev-vdW-DF2 single point on a slab in our DFT code, with a search for lower electronic states, 4 runs (78 to 80 atoms): 28 to 529 s each on 16 vCPUs (AMD EPYC, Intel Xeon).", "a search for a fragment's poses with the learned potential PET-MAD (74 atoms): 314 s on 16 vCPUs (Intel Xeon).", "a search for a step's saddles with the learned potential PET-MAD, 2 runs (74 to 80 atoms): 422 to 1,392 s each on 16 vCPUs (AMD EPYC, Intel Xeon).", "a search for a fragment's poses among spectators with the learned potential PET-MAD (80 atoms): 358 s on 16 vCPUs (AMD EPYC).", "rev-vdW-DF2 search for a saddle and its ends in our DFT code, with the learned potential PET-MAD choosing the steps (80 atoms): 2,851 s on 16 vCPUs (Intel Xeon).", "r²SCAN+rVV10 single point on a slab in our DFT code, with a search for lower electronic states, 2 runs (78 to 80 atoms): 124 to 156 s each on 16 vCPUs (AMD EPYC).", "optB88-vdW single point on a slab in our DFT code, with a search for lower electronic states, 2 runs (78 to 80 atoms): 44 to 88 s each on 16 vCPUs (AMD EPYC).", "RPBE single point on a slab in our DFT code, with a search for lower electronic states, 2 runs (78 to 80 atoms): 46 to 298 s each on 16 vCPUs (AMD EPYC, Intel Xeon).", "rev-vdW-DF2 force constants of an adsorbate by finite differences in our DFT code (80 atoms): 177 s on 16 vCPUs (AMD EPYC)."]}